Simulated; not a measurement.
{"formula": "MnPd", "space_group": "P4/mmm", "property": "relaxed structure and ground state", "method": {"name": "PBEsol", "program": "VASP 6.6.1", "in_general": "The crystal is relaxed with density functional theory in VASP, a plane-wave PAW code, using PBEsol, a GGA functional, with spin. DFT starts from a learned potential's guess (PET-MAD or PET-OMat) where that lies near the starting structure, and from the starting structure too where the guess goes far. A few collinear magnetic orders are tried wherever a moment survives, and the relaxation keeps the starting symmetry unless such an order lowers it. All this is at 0 K, for perfectly ordered crystals, without zero-point energy, spin–orbit coupling, a Hubbard U or long-range dispersion forces. VASP gives the energies, forces and stresses, and our own optimiser moves the atoms and the cell, with the stress corrected for the finite cutoff."}, "structure": {"cell": {"a": 2.748, "c": 3.669}, "sites": [["Mn", "1a", 0, 0, 0], ["Pd", "1d", 0.5, 0.5, 0.5]], "relaxed_in": "PBEsol", "starting_structure": "a calculated one from the Materials Project", "before_relaxation": {"space_group": "Pm-3m", "cell": {"a": 3.11}, "sites": [["Mn", "1a", 0, 0, 0], ["Pd", "1b", 0.5, 0.5, 0.5]]}}, "values": {"volume_Å3_per_atom": 13.85, "density_g_per_cm3": 9.67, "formation_energy_eV_per_atom": -0.203, "band_gap_eV": 0.0, "magnetic_order": "antiferromagnetic", "net_spin_moment_μB_per_formula_unit": 0.0, "largest_atomic_spin_moment_μB": 3.62}, "measured": ["Measured at an unlisted temperature: a = 2.877 Å and c = 3.585 Å (Philosophical Magazine, Serie 8 16, 1063, 1967; COD 1522067). The relaxed volume is 6.6% smaller."], "notes_on_the_results": {"notes": ["Relaxed MnPd: space group P4/mmm, 2 atoms in the primitive cell, 13.85 Å³ per atom, 9.67 g/cm³", "The crystal began in space group Pm-3m with 2 atoms in the primitive cell, and lost some of that symmetry.", "Neighbours: Mn has 8 Pd at 2.67 Å and 4 Mn at 2.75 Å [cuboctahedron]. Pd has 8 Mn at 2.67 Å and 4 Pd at 2.75 Å [cuboctahedron].", "Formation energy: −0.203 eV per atom, from α-Mn (space group I-43m, taken as ferrimagnetic, unlike the real metal) and fcc Pd (space group Fm-3m, ferromagnetic in PBEsol, unlike the real metal).", "Magnetism: antiferromagnetic, with no net moment. Spins are opposed in all of the Mn–Mn pairs at 2.75 Å and in none at 3.67 Å. The spins form alternating (110) layers, 1.9 Å apart. The moments within atomic spheres, whose radii are about 0.4 of each atom's shortest bond and so grow with it, are Mn ±3.62 μB.", "This is the lowest state found from eight collinear starts. On the structure relaxed from parallel spins, rougher runs with fewer k-points give the states these energies in meV per Mn, by the share of Mn–Mn pairs that are opposed: all at 3.07 Å and none at 4.34 Å, −84; this order (2/3 at 3.07 Å and 2/3 at 4.34 Å), −61; 2/3 at 3.07 Å and half at 4.34 Å, −53; 5/6 at 3.07 Å and 1/3 at 4.34 Å, −36; parallel, 0. With each relaxed and with the full k-points, this state lies 341 meV per Mn below parallel spins. The order that is lowest in the list was relaxed too, and ended clearly higher. The list leaves out further states, from −34 up.", "This order ends lower than in the list, after a relaxation that strains the crystal by up to 17.9%.", "Band gap (PBEsol): none, so it is a metal. Its electrons could fill whole bands, but these overlap the next by at least 1.65 eV. The density of states at the Fermi level, averaged over about 0.1 eV, is 0.17 per eV per atom."]}, "run_times": {"this_calculation": ["VASP, PBEsol single point, 12 runs (spin-polarised, light settings): from 11 s (2 atoms, 1,458 k-points) to 3.0 min (8 atoms, 432 k-points) on 16 vCPUs, summing to 9.6 min.", "The learned potential PET-OMat, finite-difference Hessian to precondition DFT's relaxation, 6 runs: from 7 s (2 atoms) to 12 s (4 atoms) on 4 vCPUs (AMD EPYC), summing to 55 s.", "VASP, PBEsol relaxation, 6 runs (spin-polarised): from 33 s (2 atoms, 1,458 k-points, 3 steps) to 8.6 min (4 atoms, 320 k-points, 8 steps) on 16 vCPUs, summing to 17 min.", "VASP, PBEsol single point with band energies (4 atoms, 1,936 k-points, bands at 207 k-points, spin-polarised): 2.4 min on 16 vCPUs (AMD EPYC).", "Together these used 7.8 vCPU-hours."]}}